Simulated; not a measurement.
{"formula": "SrCuF4", "space_group": "I4/mcm", "property": "Bader charges", "method": {"name": "r²SCAN, with Bader's analysis of the density", "program": "our DFT code", "known_error": "In our tests on over 100 crystals, our DFT code's and VASP's mean charges of an element differed by 0.01 e in the median, and by about 0.3 e at most, in perchlorates, where our DFT code's match a calculation with all the electrons."}, "notes": ["A Bader charge is not an oxidation state: in a salt it's usually smaller, and in an alloy it also counts how the atoms share the space.", "Our own script averages the atoms' charges, and gives any maximum of the density on a bond between two like atoms of a non-metal or metalloid to those atoms.", "The remaining notes are on the crystal's structure and ground state.", "r²SCAN can choose the wrong magnetic order, or give one to a crystal that really has none."], "caution": "The crystal's structure or ground state is in some doubt; see the notes after the results.", "structure": {"cell": {"a": 5.66, "c": 10.592}, "sites": [["Sr", "4a", 0, 0, 0.25], ["Cu", "4d", 0, 0.5, 0], ["F", "16l", 0.1697, 0.6697, 0.124]], "relaxed_in": "r²SCAN", "starting_structure": "a measured one from the Crystallography Open Database"}, "values": {"mean_charges_e": {"Sr": 1.73, "Cu": 1.38, "F": -0.78}, "mean_basin_volumes_Å3": {"Sr": 16.0, "Cu": 10.9, "F": 14.4}}, "ground_state": {"method": "r²SCAN", "program": "our DFT code", "energy_above_hull_meV_per_atom": 0, "magnetic_order": "antiferromagnetic"}, "notes_on_the_results": {"notes": ["The remaining notes are on the crystal's structure and ground state.", "Learned potentials relaxed some other structures of this formula and put them higher, and DFT didn't calculate them, so one may still be lower.", "Without a U, the gap in r²SCAN of a compound with moments on an open d shell can be several times too narrow."]}, "run_times": {"this_property": ["Our DFT code, r²SCAN single point with Bader charges (24 atoms, 128 k-points, spin-polarised): 24 s on 16 vCPUs (Intel Xeon)."]}}